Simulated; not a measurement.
{"formula": "Cu2SnF8", "space_group": "C2/m", "property": "effective masses", "method": {"name": "r²SCAN without spin–orbit coupling or phonons, as the bare bands' conductivity masses, averaged over each edge's carriers at 300 K", "program": "The DFT code and BoltzTraP2 26.3.1", "known_error": "We have no test on magnets or on bands as narrow as its electrons', whose masses depend strongly on the functional, and whose real carriers often hop as small polarons."}, "notes": ["A carrier's mass is the harmonic mean over directions.", "The distance to the next band is the least at one k-point, among the states within 0.1 eV of the edge.", "The moments are held in their order, which a real crystal may have lost at 300 K. Another order, even of nearly the same energy, can halve or double a heavy mass.", "Values are capped at 50 mₑ. A heavier mass is only rough, and the interpolation's noise can make it far too light.", "The remaining notes are on the crystal's structure and ground state.", "r²SCAN can choose the wrong magnetic order, or give one to a crystal that really has none."], "caution": "Some of these results are doubtful; see the notes after them.", "structure": {"cell": {"a": 8.856, "b": 6.785, "c": 4.556, "beta": 92.6}, "sites": [["Cu", "4i", 0.3836, 0, 0.7397], ["Sn", "2a", 0, 0, 0], ["F", "4i", 0.1692, 0, 0.7283], ["F", "4i", 0.4079, 0, 0.2524], ["F", "8j", 0.1105, 0.2051, 0.2284]], "relaxed_in": "r²SCAN", "starting_structure": "a calculated one from the Alexandria database"}, "values": {"electron_mass_mₑ": 3.4, "electron_masses_by_direction_mₑ": {"along b": 1.5, "along c": 4.9, "normal to the bc plane": 45}, "electron_density_of_states_mass_mₑ": 4.1, "effective_density_of_conduction_states_at_300_K_per_cm3": 2e+20, "distance_to_the_next_conduction_band_of_its_spin_eV": 0.03, "hole_mass_mₑ": 2.6, "hole_masses_by_direction_mₑ": {"along c": 1.2, "along b": 3.3, "normal to the bc plane": "over 50"}, "hole_density_of_states_mass_mₑ": 5.4, "effective_density_of_valence_states_at_300_K_per_cm3": 3.1e+20, "distance_to_the_next_valence_band_of_its_spin_eV": 0.02}, "ground_state": {"method": "r²SCAN", "program": "dft", "energy_above_hull_meV_per_atom": 49, "magnetic_order": "antiferromagnetic"}, "notes_on_the_results": {"notes": ["Holes: 1.19 mₑ along c, 3.26 along b and 66000 normal to the bc plane, with a harmonic mean of 2.61. Their density-of-states mass, with all bands and valleys, is 5.37 mₑ. At the edge's own wavevector, the next band of its spin lies 0.02 eV lower. Among the states within 0.1 eV of the edge, that vertical distance is no smaller.", "The gap of these bands, 0.93 eV, is well under HSE06's, 4.01, but HSE06 can overstate the gaps of such compounds, so either may be the nearer.", "The magnetic cell is twice as large as the crystal's primitive cell. That folds the bands, so the next band can be the same one, brought from another wavevector.", "The remaining notes are on the crystal's structure and ground state.", "Without a U, the gap in r²SCAN of a compound with moments on an open d shell can be several times too narrow."]}, "run_times": {"this_property": ["r²SCAN single point with band energies, 5 runs (22 atoms, 144 k-points, spin-polarised): from 27 s (bands at 63 k-points) to 46 s (bands at 320 k-points) on 16 vCPUs (AMD EPYC), summing to 3.3 min.", "BoltzTraP2, band interpolation and Boltzmann transport (22 atoms, 8 bands, 505 irreducible k-points): 6 s on 4 vCPUs (Intel Xeon).", "Together these used 54 vCPU-minutes."]}}